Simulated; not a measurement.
{"formula": "CsSb(PO4)2", "space_group": "P-3", "property": "point defect", "of": {"defect": "interstitial H"}, "method": {"name": "HSE06 supercell at one k-point, with the atoms held where r²SCAN left them after a search in PBEsol, and corrected for its size", "program": "VASP 6.6.1, with our DFT code for the band gap and the permittivities, and pydefect 0.10.1 for the correction"}, "notes": ["Charges from +1 to −1 were calculated, in a supercell of 48 atoms whose images lie 9.7 Å apart. There, at one mean-value k-point, away from Γ, VASP relaxed 13 defect structures with PBEsol, and then, with r²SCAN, the best at each charge that the defect held. A relaxation stops, often at its first step in the second functional, once it is predicted to gain under 4 meV more in the first or 8 meV in the second, and that gain is counted. One that runs out of steps may have up to 50 meV left. The size correction (after Kumagai and Oba) uses a static permittivity of 6.0 to 6.7 by axis.", "VASP then ran HSE06 on four of the defect's structures and on the perfect cell, with the atoms held. Those are the states that were stable in r²SCAN or might become so, and the hybrid hasn't tested any other charge. The valence-band top is the perfect cell's highest level, moved by r²SCAN's step from its k-point to the true top, and the gap of 5.2 eV is HSE06's by our DFT code. These values leave out spin–orbit coupling, which hardly changes the ground state's gap.", "Only its likeliest places were calculated, so a lower one may have been missed. Only the nearest neighbours are listed, so longer bonds may be left out.", "The remaining notes are on the crystal's structure and ground state.", "The gap in r²SCAN is typically 20 to 30% too narrow, by our tests."], "caution": "Some of these results are doubtful; see the notes after them.", "structure": {"cell": {"a": 4.851, "c": 9.269}, "sites": [["Cs", "1a", 0, 0, 0], ["Sb", "1b", 0, 0, 0.5], ["P", "2d", "1/3", "2/3", 0.3123], ["O", "2d", "1/3", "2/3", 0.1528], ["O", "6g", 0.0551, 0.3498, 0.3745]], "relaxed_in": "r²SCAN", "starting_structure": "a measured one from the Crystallography Open Database"}, "values": {"host_band_gap_eV": 5.24, "stable_charges": [1, -1], "transition_levels": [{"charges": "+1/-1", "above_valence_band_eV": 3.08, "below_conduction_band_eV": 2.16}]}, "ground_state": {"method": "r²SCAN", "program": "our DFT code", "energy_above_hull_meV_per_atom": 0, "magnetic_order": "none"}, "notes_on_the_results": {"notes": ["As the Fermi level rises through the gap, the defect's charge goes from +1 to −1. (+1/−1) lies 3.08 eV above the valence-band top and 2.16 eV below the conduction-band bottom. It takes more than one electron at once (negative U), and there the charge 0 lies 0.76 eV higher.", "Counting from the valence-band top, the study from r²SCAN's energies, in the same gap, has (+1/−1) at 3.08 eV.", "At a charge of +1, it has 1 O at 0.99 Å. At a charge of −1, it has 1 O at 1.03 Å, and 2 O atoms have moved 1.6 Å towards it.", "In r²SCAN the lowest state at a charge of −1 came from the proton's own structure, and lies 0.48 eV below the best from the other starting structures. From +1 to that state the H stays bonded to O, and one Sb–O bond lengthens from 2.01 to 3.18 Å.", "HSE06 often makes so wide a gap too narrow, by a few tenths of an eV or, in the widest, by over 2 eV, so levels may lie further from one edge or both than is given, and one just inside the true gap may be missed."], "on_the_method": {"known_error": "This sort of defect wasn't checked systematically, but donors' levels deeper than 0.1 eV were 0.3 eV from measured ones on average, and anion vacancies' 0.5 eV."}}, "run_times": {"this_property": ["Our DFT code, r²SCAN single point (12 atoms, 75 k-points): 6 s on 4 vCPUs (AMD EPYC).", "Our DFT code, HSE06 single point with band energies (12 atoms, 32 k-points, bands at 1 k-point): 22 s on 16 vCPUs (AMD EPYC).", "Our DFT code, r²SCAN single point with band energies (12 atoms, 144 k-points, bands at 4 k-points): 9 s on 4 vCPUs (AMD EPYC).", "Our DFT code, r²SCAN DFPT Γ-point phonons, permittivity and Born charges with their ground state (12 atoms, 75 k-points, further k-points of its own for the field's response): 21 s on 16 vCPUs (AMD EPYC).", "pydefect, finite-size charge corrections, 17 runs: 2 to 3 s each on 4 vCPUs (AMD EPYC), summing to 37 s.", "Its runs, timed or not, include those on the perfect crystal, and the semilocal search for the defect's structures."]}}